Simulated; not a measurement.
{"subject": "A step of wet etching: the Ge–Si bond of Ge(SiH₃)(OH)₂–SiH₃, attacked in water by HF with HCl, with 3 further water molecules", "context": "The cluster is a free molecule that stands for one site of SiGe, with no lattice to hold it. The etchant is met in HF–HCl cleans. Clusters and etchants are crossed systematically, so this needn't be a workable etch, and one step's rate isn't a film's etch rate.", "cluster_smiles": "[OH][Ge:1]([OH])([SiH3])[SiH3:2]", "etchant_smiles": "[FH:3].Cl", "numbered_atoms": "1 is the centre, 2 leaves it, and 3 or an atom like it attacks. Protons on N, O, S and halogens are free to move, so the names are of the starting forms.", "total_charge": 0, "method": {"search": "A learned potential (OrbMol-v2), with a correction for the solvent that we fitted to DFT, searched at random for the complexes, intermediates and saddles, with protons passing directly or by way of the other molecules. It kept only paths on which the named etchant breaks the named bond, though a water may bind the centre too, and which leave the cluster's other bonds whole. So an attack by another of the molecules, on another bond or on a capping group may be faster. Most of that search ran on a quicker network that we taught to copy the potential, which then refined the lowest. All structures are closed shells, so no path by way of radicals, or of the solid's own electrons and holes, was searched.", "structures_and_vibrations": "B3LYP-D4 in PySCF, in a C-PCM continuum of water with SMD's radii (but at least 2 Å for metals), then converged the lowest candidates, followed each saddle downhill to both its ends by relaxations in short steps, and gave the vibrations, by differences of its forces. Its basis is def2-SVP on H to F, and def2-TZVP on heavier atoms without the main groups' f functions, with diffuse functions on N, chalcogens and halogens. Every structure, vibration and energy here is from DFT or beyond. ", "energies": "Final energies are single points by PySCF, in the def2-TZVPD basis with density fitting, in SMD's continuum of water at 25 °C, with SMD18's radii for Br and I and at least 2 Å for each metal. Elements past Kr have def2's scalar-relativistic core potentials, and there is no other relativity, no spin–orbit coupling and no counterpoise correction. The second continuum is C-PCM, with 1.2 times the van der Waals radii (1.32 Å for H, and at least 2.4 Å for metals) and no surface tensions. The values in a vacuum are on the same structures. There most ions with two or more negative charges don't bind their last electrons, which only the basis holds in. CCSD(T) is a composite estimate of its basis limit in a vacuum, with ωB97M-V's solvation energy added: Hartree–Fock in quadruple zeta, MP2's correlation extrapolated from triple and quadruple zeta (both by PySCF), and Psi4's DLPNO-CCSD(T) less its local MP2 in triple zeta, with its normal cut-offs, but for a tight one on pairs and looser ones on triples. The bases are jun-cc-pV(n+d)Z for H, B to F and Al to Cl, cc-pwCVnZ for the d block, and aug-cc-pwCVnZ less its highest diffuse shell for the heavier p block, with core potentials from Cu on. The d block's outer cores and the heavier p block's d shells are correlated, and other cores are frozen. On 14 small reactions of ours, the local approximation was 0.014 eV (0.6% of their mean size) from canonical CCSD(T) on average, and at most 0.04 eV (3%), and bound every complex a little too weakly.", "charges_and_bond_orders": "Charges, Wiberg's bond orders (both in intrinsic atomic orbitals) and frontier levels are ωB97M-V's in SMD. Atoms are numbered by their lines in that point's own structure, and angles are in degrees.", "free_energies": "A free energy adds to each method's energy the zero-point and thermal terms of a rigid rotor and harmonic oscillator, with Grimme's free-rotor entropy for soft modes, at 1 mol/L. Each state is the lowest arrangement that was found for it, with no symmetry number or entropy of conformers, so values are for one bond. Changes of conformer and of hydrogen bonds, the moves of protons away from an intermediate's centre or within the reactants' and products' complexes, and a metal's uptake of water are all taken to be fast.", "barriers_and_rates": "The barrier is the largest rise in free energy along the path, from the separate reactants, their complex, or any intermediate that is reached before that rise's top. B3LYP-D4, with estimated thermal terms, judges which minima off the path are so reached. But where such a minimum seemed deep enough to raise the barrier, and its way in lay within about 30 kJ/mol of that top, ωB97M-V at 25 °C settles it for all methods. Every method's barrier is along the path that is lowest by ωB97M-V, which needn't be its own lowest. Rates are Eyring's, with no tunnelling or recrossing. The continuum is that of pure water at 25 °C at every temperature, which is a rough stand-in for a hot or concentrated bath, and its own entropy is counted in the energy. Bringing molecules together costs a gas's entropy here, so a barrier from the separate reactants probably grows too fast with temperature, by roughly 15 kJ/mol in 100 K, and these rates give no reliable activation energy."}, "known_errors": "These calculations missed their check against measurements, in every method. On 31 measured rates of molecules in water, ωB97M-V's barriers are 13 kJ/mol (17%) off on average, which is over a hundredfold in rate. It orders 49 of 53 clearly different pairs of molecules' rates rightly, but its differences are about as far off as the measured ones are large. Against 19 etch rates of Si, Ge and their compounds, each taken as one site's barrier, it's 27 kJ/mol (30%) off, and orders only 16 of 21 clear pairs rightly, so it doesn't predict selectivities. Its 22 activation energies are 30 kJ/mol (51%) too low on average. No molecule tested an oxidation, fluoride's attack on Si, or any bond of Si or Ge but Si–O, and nothing tested HfO₂, ZrO₂, a low-k film or any III–V compound but AlN. For bonds of Ge, ωB97M-V rightly makes SiGe slower than Si in TMAH, but with a barrier 40 kJ/mol (46%) too high. That of Ge in H₂O₂ is 57 (83%) too high, which wrongly makes it slower than Si there, though it really etches far faster. In our own tests, three new searches in place of the one, with an earlier and less thorough way of following them up, moved 102 barriers by 4 kJ/mol (6%) on average, 13 of them by over 10, and by at most 26. Converging and vibrating the structures again in a triple-zeta basis on every atom moved 21 smaller cases' barriers by 1.2 kJ/mol (1.4%) on average, and by at most 4. The forces leave out the grid's response. Adding it, on a finer grid, moved 34 structures' free energies by 0.3 kJ/mol on average (0.4% of a typical barrier), and by at most 3.", "separate_reactants": {"about": "The zero of every level is the cluster alone at 1 mol/L, and the etchant together with its waters at 1 mol/L, each in the continuum. That leaves out the coming together of Cl⁻, H₃O⁺ and HF from a dilute bath, whose free energy is +45 kJ/mol by ωB97M-V at 1 mol/L, from three waters round each.", "cluster": {"centre": "Ge2", "centre's_charge": 0.85, "centre's_neighbours": [{"atoms": "Ge2–Si5", "group": "SiH₃, which leaves", "length_ang": 2.409, "bond_order": 0.93, "charge": 0.41}, {"atoms": "Ge2–O1", "group": "OH", "length_ang": 1.83, "bond_order": 0.74, "charge": -0.89, "hydrogen_bonds_accepted": 0, "angle_from_the_leaving_atom": 109}, {"atoms": "Ge2–O3", "group": "OH", "length_ang": 1.83, "bond_order": 0.74, "charge": -0.89, "hydrogen_bonds_accepted": 0, "angle_from_the_leaving_atom": 110}, {"atoms": "Ge2–Si4", "group": "SiH₃", "length_ang": 2.398, "bond_order": 0.96, "charge": 0.44, "angle_from_the_leaving_atom": 123}], "highest_filled_eV": -9.511, "lowest_empty_eV": 0.824}, "etchant_with_its_waters": {"molecules": "Cl⁻ + HF + H₃O⁺ + 2 H₂O", "highest_filled_eV": -9.801, "imaginary_modes_counted_as_real_per_cm": ["38i"]}}, "mechanism": "associative: the centre takes a new group, and the bond breaks afterwards", "lowest_path_found": [{"point": "the reactants' complex", "molecules": "GeSi₂H₉O₂⁺ + F⁻ + Cl⁻ + H₃O⁺ + 2 H₂O", "free_energy_at_25_C_kJ_per_mol": {"ωB97M-V": 6.7, "PBE0-D3(BJ)": 3.7, "r²SCAN-D4": 3.7, "LC-ωPBE-D3(BJ)": 8.5, "ωB97M-V in C-PCM": 7.7}, "energy_without_thermal_terms_by_ωB97M-V_kJ_per_mol": -64.0, "centre": "Ge2", "centre's_charge": 0.8, "centre's_neighbours": [{"atoms": "Ge2–Si5", "group": "SiH₃, which leaves", "length_ang": 2.402, "bond_order": 0.95, "charge": 0.47}, {"atoms": "Ge2–O1", "group": "OH", "length_ang": 1.827, "bond_order": 0.76, "charge": -0.82, "hydrogen_bonds_accepted": 1, "angle_from_the_leaving_atom": 105}, {"atoms": "Ge2–O3", "group": "OH₂", "length_ang": 1.905, "bond_order": 0.61, "charge": -0.71, "hydrogen_bonds_accepted": 0, "angle_from_the_leaving_atom": 104}, {"atoms": "Ge2–Si4", "group": "SiH₃", "length_ang": 2.412, "bond_order": 0.94, "charge": 0.46, "angle_from_the_leaving_atom": 127}]}, {"point": "saddle 1", "what": "Between the two ends of its descents, Ge2–F6 forms and H19 moves from F6 to O10.", "unstable_mode_per_cm": "125i", "that_mode_mostly_changes": ["F6–H19", "Ge2–F6", "O10–H19"], "free_energy_at_25_C_kJ_per_mol": {"ωB97M-V": 17.1, "PBE0-D3(BJ)": 31.0, "r²SCAN-D4": 27.4, "LC-ωPBE-D3(BJ)": 25.9, "ωB97M-V in C-PCM": 10.1}, "energy_without_thermal_terms_by_ωB97M-V_kJ_per_mol": -45.1, "centre": "Ge2", "centre's_charge": 0.8, "centre's_neighbours": [{"atoms": "Ge2–Si5", "group": "SiH₃, which leaves", "length_ang": 2.385, "bond_order": 0.95, "charge": 0.47}, {"atoms": "Ge2–O1", "group": "OH₂", "length_ang": 2.049, "bond_order": 0.41, "charge": -0.7, "hydrogen_bonds_accepted": 0, "angle_from_the_leaving_atom": 97}, {"atoms": "Ge2–O3", "group": "OH", "length_ang": 1.828, "bond_order": 0.75, "charge": -0.82, "hydrogen_bonds_accepted": 1, "angle_from_the_leaving_atom": 109}, {"atoms": "Ge2–Si4", "group": "SiH₃", "length_ang": 2.392, "bond_order": 0.94, "charge": 0.46, "angle_from_the_leaving_atom": 132}, {"atoms": "Ge2–F6", "group": "F", "length_ang": 2.314, "bond_order": 0.19, "charge": -0.6, "hydrogen_bonds_accepted": 1, "angle_from_the_leaving_atom": 82}], "other_changing_bonds": [{"atoms": "F6–H19", "length_ang": 1.21, "bond_order": 0.34}, {"atoms": "O10–H19", "length_ang": 1.144, "bond_order": 0.48}]}, {"point": "intermediate 1", "what": "an adduct", "molecules": "GeSi₂H₉O₂F + Cl⁻ + H₃O⁺ + 2 H₂O", "free_energy_at_25_C_kJ_per_mol": {"ωB97M-V": -4.7, "PBE0-D3(BJ)": 4.8, "r²SCAN-D4": 2.0, "LC-ωPBE-D3(BJ)": 4.6, "ωB97M-V in C-PCM": -8.3}, "energy_without_thermal_terms_by_ωB97M-V_kJ_per_mol": -76.9, "centre": "Ge2", "centre's_charge": 0.87, "centre's_neighbours": [{"atoms": "Ge2–Si5", "group": "SiH₃, which leaves", "length_ang": 2.401, "bond_order": 0.94, "charge": 0.46}, {"atoms": "Ge2–O1", "group": "OH", "length_ang": 1.843, "bond_order": 0.69, "charge": -0.8, "hydrogen_bonds_accepted": 1, "angle_from_the_leaving_atom": 111}, {"atoms": "Ge2–O3", "group": "OH₂", "length_ang": 2.49, "bond_order": 0.17, "charge": -0.76, "hydrogen_bonds_accepted": 0, "angle_from_the_leaving_atom": 82}, {"atoms": "Ge2–Si4", "group": "SiH₃", "length_ang": 2.405, "bond_order": 0.94, "charge": 0.43, "angle_from_the_leaving_atom": 131}, {"atoms": "Ge2–F6", "group": "F", "length_ang": 1.875, "bond_order": 0.49, "charge": -0.6, "hydrogen_bonds_accepted": 1, "angle_from_the_leaving_atom": 101}]}, {"point": "saddle 2", "what": "Between the two ends of its descents, Ge2–Si5 breaks and H20 moves from Cl7 to Si5.", "unstable_mode_per_cm": "913i", "that_mode_mostly_changes": ["Cl7–H20", "Si5–H20"], "free_energy_at_25_C_kJ_per_mol": {"ωB97M-V": 150.6, "PBE0-D3(BJ)": 150.2, "r²SCAN-D4": 135.2, "LC-ωPBE-D3(BJ)": 161.4, "ωB97M-V in C-PCM": 147.4}, "energy_without_thermal_terms_by_ωB97M-V_kJ_per_mol": 90.9, "centre": "Ge2", "centre's_charge": 1.06, "centre's_neighbours": [{"atoms": "Ge2–Si5", "group": "SiH₄, which leaves", "length_ang": 2.651, "bond_order": 0.45, "charge": 0.56}, {"atoms": "Ge2–O1", "group": "OH", "length_ang": 1.815, "bond_order": 0.73, "charge": -0.82, "hydrogen_bonds_accepted": 1, "angle_from_the_leaving_atom": 103}, {"atoms": "Ge2–O3", "group": "OH₂", "length_ang": 2.105, "bond_order": 0.36, "charge": -0.73, "hydrogen_bonds_accepted": 0, "angle_from_the_leaving_atom": 81}, {"atoms": "Ge2–Si4", "group": "SiH₃", "length_ang": 2.399, "bond_order": 0.91, "charge": 0.47, "angle_from_the_leaving_atom": 138}, {"atoms": "Ge2–F6", "group": "F", "length_ang": 1.875, "bond_order": 0.48, "charge": -0.64, "hydrogen_bonds_accepted": 0, "angle_from_the_leaving_atom": 82}], "other_changing_bonds": [{"atoms": "Si5–H20", "length_ang": 1.765, "bond_order": 0.4}, {"atoms": "Cl7–H20", "length_ang": 1.715, "bond_order": 0.27}]}, {"point": "the products' complex", "molecules": "GeSiH₅O₂F + SiH₄ + Cl⁻ + H₃O⁺ + 2 H₂O", "free_energy_at_25_C_kJ_per_mol": {"ωB97M-V": -30.8, "PBE0-D3(BJ)": -9.4, "r²SCAN-D4": -21.5, "LC-ωPBE-D3(BJ)": -17.8, "ωB97M-V in C-PCM": -31.0}, "energy_without_thermal_terms_by_ωB97M-V_kJ_per_mol": -91.8, "centre": "Ge2", "centre's_charge": 1.36, "centre's_neighbours": [{"atoms": "Ge2–Si5", "group": "SiH₄, which leaves", "length_ang": 4.276, "bond_order": 0, "charge": 0.58}, {"atoms": "Ge2–O1", "group": "OH", "length_ang": 1.793, "bond_order": 0.77, "charge": -0.84, "hydrogen_bonds_accepted": 1}, {"atoms": "Ge2–O3", "group": "OH", "length_ang": 1.801, "bond_order": 0.76, "charge": -0.83, "hydrogen_bonds_accepted": 1}, {"atoms": "Ge2–Si4", "group": "SiH₃", "length_ang": 2.396, "bond_order": 0.91, "charge": 0.46}, {"atoms": "Ge2–F6", "group": "F", "length_ang": 1.787, "bond_order": 0.61, "charge": -0.58, "hydrogen_bonds_accepted": 0}]}], "barrier": {"at_25_C_kJ_per_mol": {"ωB97M-V": 155.4, "PBE0-D3(BJ)": 150.2, "r²SCAN-D4": 135.2, "LC-ωPBE-D3(BJ)": 161.4, "ωB97M-V in C-PCM": 157.8}, "range_over_the_methods_kJ_per_mol": 26.2, "that_range_as_percent_of_ωB97M-V's_barrier": 17, "by_ωB97M-V_it_runs": "from intermediate 1 to saddle 2", "its_parts_by_ωB97M-V_kJ_per_mol": {"energy_in_a_vacuum": 145.3, "the_continuum": 22.5, "zero_point_energy": -13.3, "thermal_enthalpy": 0.0, "minus_T_times_entropy": 0.8}, "the_same_rise_by_the_structures'_B3LYP-D4_kJ_per_mol": 156.4}, "rates": [{"celsius": 25, "barrier_by_ωB97M-V_kJ_per_mol": 155.4, "log10_of_the_rate_per_second_with_1_mol_per_L_of_etchant_with_its_parts_together": {"ωB97M-V": -14.4, "PBE0-D3(BJ)": -13.5, "r²SCAN-D4": -10.9, "LC-ωPBE-D3(BJ)": -15.5, "ωB97M-V in C-PCM": -14.9}}, {"celsius": 80, "barrier_by_ωB97M-V_kJ_per_mol": 160.1, "log10_of_the_rate_per_second_with_1_mol_per_L_of_etchant_with_its_parts_together": {"ωB97M-V": -10.8, "PBE0-D3(BJ)": -10.8, "r²SCAN-D4": -8.5, "LC-ωPBE-D3(BJ)": -12.4, "ωB97M-V in C-PCM": -10.5}}], "another_path": {"mechanism": "direct: no adduct of the new group was found to lie on the path", "points": ["the reactants' complex", {"point": "saddle 3", "what": "Between the two ends of its descents, Ge2–F6 forms, Ge2–Si5 breaks and H20 moves from Cl7 to Si5.", "unstable_mode_per_cm": "548i", "that_mode_mostly_changes": ["Cl7–H20", "Si5–H20"], "free_energy_at_25_C_kJ_per_mol": {"ωB97M-V": 154.0, "PBE0-D3(BJ)": 150.0, "r²SCAN-D4": 135.2, "LC-ωPBE-D3(BJ)": 166.8, "ωB97M-V in C-PCM": 154.8}, "energy_without_thermal_terms_by_ωB97M-V_kJ_per_mol": 97.3, "centre": "Ge2", "centre's_charge": 1.15, "centre's_neighbours": [{"atoms": "Ge2–Si5", "group": "SiH₃, which leaves", "length_ang": 2.912, "bond_order": 0.4, "charge": 0.14}, {"atoms": "Ge2–O1", "group": "OH", "length_ang": 1.833, "bond_order": 0.69, "charge": -0.8, "hydrogen_bonds_accepted": 1, "angle_from_the_leaving_atom": 95}, {"atoms": "Ge2–O3", "group": "OH", "length_ang": 1.827, "bond_order": 0.7, "charge": -0.83, "hydrogen_bonds_accepted": 1, "angle_from_the_leaving_atom": 76}, {"atoms": "Ge2–Si4", "group": "SiH₃", "length_ang": 2.404, "bond_order": 0.89, "charge": 0.46, "angle_from_the_leaving_atom": 99}, {"atoms": "Ge2–F6", "group": "F", "length_ang": 1.904, "bond_order": 0.44, "charge": -0.61, "hydrogen_bonds_accepted": 1, "angle_from_the_leaving_atom": 166}], "other_changing_bonds": [{"atoms": "Si5–H20", "length_ang": 1.987, "bond_order": 0.33}, {"atoms": "Cl7–H20", "length_ang": 1.485, "bond_order": 0.56}]}, "the products' complex"], "barrier_at_25_C_kJ_per_mol": {"ωB97M-V": 158.7, "PBE0-D3(BJ)": 150.0, "r²SCAN-D4": 135.2, "LC-ωPBE-D3(BJ)": 166.8, "ωB97M-V in C-PCM": 163.1}}, "other_minima": [{"point": "intermediate 2", "what": "an adduct", "molecules": "GeSi₂H₁₀O₂F⁺ + Cl⁻ + 3 H₂O", "free_energy_at_25_C_kJ_per_mol": {"ωB97M-V": -1.6, "PBE0-D3(BJ)": 10.8, "r²SCAN-D4": 10.0, "LC-ωPBE-D3(BJ)": 8.9, "ωB97M-V in C-PCM": -10.5}, "energy_without_thermal_terms_by_ωB97M-V_kJ_per_mol": -71.1, "centre": "Ge2", "centre's_charge": 0.86, "centre's_neighbours": [{"atoms": "Ge2–Si5", "group": "SiH₃, which leaves", "length_ang": 2.399, "bond_order": 0.94, "charge": 0.47}, {"atoms": "Ge2–O1", "group": "OH₂", "length_ang": 2.455, "bond_order": 0.19, "charge": -0.77, "hydrogen_bonds_accepted": 0, "angle_from_the_leaving_atom": 80}, {"atoms": "Ge2–O3", "group": "OH₂", "length_ang": 1.893, "bond_order": 0.62, "charge": -0.68, "hydrogen_bonds_accepted": 0, "angle_from_the_leaving_atom": 112}, {"atoms": "Ge2–Si4", "group": "SiH₃", "length_ang": 2.403, "bond_order": 0.95, "charge": 0.46, "angle_from_the_leaving_atom": 131}, {"atoms": "Ge2–F6", "group": "F", "length_ang": 1.852, "bond_order": 0.52, "charge": -0.64, "hydrogen_bonds_accepted": 0, "angle_from_the_leaving_atom": 101}]}, {"point": "intermediate 3", "what": "an adduct", "molecules": "GeSi₂H₁₀O₂Cl⁺ + F⁻ + 3 H₂O", "free_energy_at_25_C_kJ_per_mol": {"ωB97M-V": 10.8, "PBE0-D3(BJ)": 14.9, "r²SCAN-D4": 14.7, "LC-ωPBE-D3(BJ)": 17.4, "ωB97M-V in C-PCM": 8.6}, "energy_without_thermal_terms_by_ωB97M-V_kJ_per_mol": -58.4, "centre": "Ge2", "centre's_charge": 0.65, "centre's_neighbours": [{"atoms": "Ge2–Si5", "group": "SiH₃, which leaves", "length_ang": 2.396, "bond_order": 0.94, "charge": 0.5}, {"atoms": "Ge2–O1", "group": "OH₂", "length_ang": 2.374, "bond_order": 0.21, "charge": -0.76, "hydrogen_bonds_accepted": 0, "angle_from_the_leaving_atom": 86}, {"atoms": "Ge2–O3", "group": "OH₂", "length_ang": 1.891, "bond_order": 0.62, "charge": -0.69, "hydrogen_bonds_accepted": 0, "angle_from_the_leaving_atom": 111}, {"atoms": "Ge2–Si4", "group": "SiH₃", "length_ang": 2.398, "bond_order": 0.94, "charge": 0.49, "angle_from_the_leaving_atom": 136}, {"atoms": "Ge2–Cl7", "group": "Cl", "length_ang": 2.348, "bond_order": 0.64, "charge": -0.5, "hydrogen_bonds_accepted": 0, "angle_from_the_leaving_atom": 95}]}], "net_reaction": {"about": "That bond's reaction with the neutral reagent, between separate molecules in the continuum with no explicit water, each at 1 mol/L but for water, which is pure. Against eight measured equilibria, ωB97M-V's net reactions are 28 kJ/mol (109%) too favourable for the four in which HF replaces a borate's OH, and 6 (47%) off on average for the rest. Against the NBS tables (Wagman et al., J. Phys. Chem. Ref. Data 11, Suppl. 2, 1982), ωB97M-V in SMD hydrates a lone HF 14 kJ/mol (43%) too weakly, and a water 4 kJ/mol (16%) too strongly, which by itself makes the side with HF too high.", "smiles": "F + [OH][Ge]([OH])([SiH3])[SiH3] >> [OH][Ge]([OH])([F])[SiH3] + [SiH4]", "free_energy_at_25_C_kJ_per_mol": {"ωB97M-V": -73.9, "PBE0-D3(BJ)": -56.6, "r²SCAN-D4": -72.8, "LC-ωPBE-D3(BJ)": -64.5, "CCSD(T)": -65.0, "ωB97M-V in C-PCM": -73.4}, "energy_without_thermal_terms_by_ωB97M-V_kJ_per_mol": -66.2}, "other_saddles_or_held_points": {"about": "These are the structures' own B3LYP-D4 energies, with no thermal terms, above the reactants' complex. None is on the paths above.", "list": [{"between": ["the reactants' complex", "intermediate 2"], "is_a_saddle": true, "energy_kJ_per_mol": 33.4, "changing_bonds_ang": ["O–H 1.60", "Ge–F 2.24", "F–H 1.27", "O–H 1.11"]}, {"between": ["the reactants' complex", "intermediate 3"], "is_a_saddle": true, "energy_kJ_per_mol": 52.0, "changing_bonds_ang": ["Ge–O 2.05", "Ge–Cl 2.60", "O–H 1.10", "F–H 1.15", "O–H 1.20", "O–H 1.37"]}, {"between": ["the products' complex", "intermediate 2"], "is_a_saddle": true, "energy_kJ_per_mol": 176.6, "changing_bonds_ang": ["Ge–Si 2.62", "Si–H 1.76"]}]}, "starts_in_the_search": 8739, "series": ["Ge–SiH₃, with OH or SiH₃ on the centre, in which what changes is the number of SiH₃ groups on the centre", "Ge(SiH₃)–SiH₃, with H or OH on the centre, in which what changes is the number of OH groups on the centre", "Ge(SiH₃)–SiH₃, with OH or F on the centre, in which what changes is the number of F groups on the centre", "M(OH)₂ with two M′H₃ groups, one of which leaves, in which what changes is the elements M and M′", "Ge(SiH₃)(OH)₂–SiH₃ with each etchant"], "structures_ang": {"the separate cluster": ["O -0.869 -1.745 0.795", "Ge -0.064 -0.153 0.389", "O 0.074 0.758 1.970", "Si 2.197 -0.765 -0.128", "Si -1.464 1.079 -1.136", "H -1.830 -1.659 0.901", "H -0.764 1.171 2.234", "H 2.761 -1.532 1.010", "H 2.994 0.466 -0.354", "H 2.204 -1.599 -1.355", "H -0.835 2.392 -1.423", "H -1.609 0.303 -2.392", "H -2.795 1.282 -0.510"], "the reactants' complex": ["O 0.022 0.042 1.464", "Ge 0.053 -1.429 0.381", "O 0.503 -0.673 -1.309", "Si -2.171 -2.318 0.100", "Si 2.022 -2.640 1.033", "F 2.467 0.721 -1.307", "Cl -2.471 1.671 0.645", "O -1.393 0.843 -2.164", "O 1.747 1.844 0.728", "O -0.041 3.594 0.087", "H -0.811 0.564 1.328", "H 1.107 2.599 0.469", "H -2.888 -2.122 1.381", "H -2.843 -1.610 -1.012", "H -2.035 -3.762 -0.206", "H 2.292 -3.680 0.013", "H 3.144 -1.676 1.121", "H 1.747 -3.255 2.352", "H 1.135 1.130 1.115", "H -0.249 -0.094 -1.698", "H -1.831 1.126 -1.322", "H -2.071 0.345 -2.647", "H -0.866 3.082 0.273", "H 2.113 1.415 -0.162", "H 1.397 -0.081 -1.337", "H -0.080 4.364 0.676"], "saddle 1": ["O -0.719 0.859 -1.971", "Ge 0.212 -0.043 -0.385", "O -0.965 0.704 0.797", "Si 2.348 1.028 -0.489", "Si -0.482 -2.271 -0.879", "F 1.271 -1.099 1.381", "Cl 1.282 -0.599 -3.578", "O -0.502 3.479 -1.829", "O -2.191 -0.775 2.676", "O -0.009 -2.028 3.124", "H -0.653 1.865 -1.960", "H -0.669 1.558 1.150", "H 2.581 1.692 0.820", "H 2.366 2.048 -1.563", "H 3.385 -0.001 -0.720", "H -1.228 -2.773 0.302", "H 0.720 -3.106 -1.098", "H -1.367 -2.294 -2.066", "H 0.642 -1.578 2.297", "H -0.178 0.527 -2.748", "H 0.425 3.732 -1.973", "H -1.000 3.963 -2.507", "H -1.823 -0.205 1.949", "H -2.865 -1.332 2.256", "H -0.929 -1.579 3.023", "H 0.349 -1.770 3.990"], "intermediate 1": ["O -0.801 -0.690 -1.154", "Ge 0.200 0.855 -1.065", "O 2.014 -0.810 -1.434", "Si 1.175 1.277 1.093", "Si 0.882 1.573 -3.252", "F -1.350 1.883 -0.827", "Cl 2.102 -2.632 1.023", "O -0.499 -2.239 2.621", "O -2.777 1.237 1.395", "O -2.141 -1.223 0.953", "H -0.285 -1.435 -1.501", "H 2.071 -1.420 -0.649", "H 2.633 1.025 1.058", "H 0.509 0.422 2.100", "H 0.918 2.706 1.402", "H 0.520 0.505 -4.216", "H 2.349 1.786 -3.249", "H 0.183 2.835 -3.595", "H -2.307 1.616 0.619", "H 2.900 -0.421 -1.513", "H 0.351 -2.385 2.125", "H -0.783 -3.121 2.909", "H -2.361 1.644 2.172", "H -2.409 -0.280 1.243", "H -1.596 -1.080 0.092", "H -1.498 -1.628 1.652"], "saddle 2": ["O -1.908 -0.071 -0.992", "Ge -0.912 -0.190 0.521", "O 0.673 -0.583 -0.807", "Si -0.008 1.817 1.476", "Si -0.715 -2.808 0.886", "F -2.439 -0.413 1.585", "Cl 1.023 -1.175 3.080", "O 1.055 1.351 -2.540", "O -1.497 2.273 -2.386", "O 2.957 -1.015 0.510", "H -2.849 -0.155 -0.766", "H 1.563 -0.722 -0.368", "H 1.466 1.774 1.381", "H -0.552 2.926 0.654", "H -0.480 1.924 2.873", "H -1.369 -3.334 2.100", "H 0.578 -3.451 0.578", "H -1.628 -2.871 -0.280", "H 3.535 -0.236 0.504", "H 0.009 -1.432 1.722", "H 1.231 1.049 -3.444", "H 0.813 0.131 -1.509", "H -1.569 3.010 -1.760", "H -1.737 1.471 -1.863", "H 2.597 -1.052 1.420", "H 0.162 1.782 -2.575"], "the products' complex": ["O 0.750 0.759 0.926", "Ge 0.525 0.946 -0.843", "O -0.097 -0.612 -1.499", "Si -0.719 2.802 -1.707", "Si 3.724 -1.720 0.127", "F 2.234 0.931 -1.367", "Cl -1.744 2.330 1.815", "O -2.547 -0.531 1.444", "O -2.785 -0.887 -1.059", "O -0.268 -1.616 1.843", "H 0.062 1.308 1.384", "H 0.341 -1.392 -1.116", "H -0.289 2.946 -3.117", "H -2.148 2.443 -1.615", "H -0.363 3.993 -0.910", "H 2.346 -2.074 -0.291", "H 3.682 -0.609 1.107", "H 4.356 -2.905 0.760", "H -0.040 -1.768 2.774", "H 4.520 -1.319 -1.058", "H -1.668 -1.027 1.664", "H -3.248 -0.157 -1.500", "H -2.704 -0.658 0.424", "H -1.837 -0.802 -1.330", "H -2.346 0.453 1.587", "H 0.264 -0.833 1.560"], "saddle 3": ["O -0.255 -1.204 0.914", "Ge 0.348 0.509 0.660", "O -0.099 1.069 -1.021", "Si 1.515 1.891 2.243", "Si 2.611 -0.283 -0.994", "F -1.327 1.122 1.328", "Cl 2.831 -1.368 2.247", "O -2.269 -1.769 -0.595", "O -1.242 -0.741 -2.690", "O -3.647 0.139 0.413", "H 0.453 -1.868 0.912", "H -0.772 1.769 -0.967", "H 2.960 1.887 1.936", "H 0.949 3.251 2.066", "H 1.232 1.387 3.606", "H 1.849 -0.914 -2.116", "H 3.910 -1.032 -0.943", "H 2.982 1.097 -1.437", "H -2.860 0.615 0.771", "H 2.485 -0.794 0.922", "H -1.467 -1.654 0.027", "H -1.912 -1.438 -1.506", "H -0.571 -1.303 -3.109", "H -0.733 -0.064 -2.172", "H -4.047 0.746 -0.230", "H -2.923 -1.048 -0.264"], "intermediate 2": ["O 0.700 -1.220 -0.093", "Ge -0.542 0.362 -1.501", "O -0.514 1.452 0.047", "Si 1.495 0.556 -2.759", "Si -2.151 -1.410 -1.345", "F -1.524 1.632 -2.425", "Cl 3.554 -0.215 0.524", "O -1.893 0.585 1.998", "O 1.762 2.240 0.846", "O -0.461 -1.696 2.407", "H 1.628 -0.934 0.107", "H 0.417 1.759 0.389", "H 2.276 1.701 -2.241", "H 2.262 -0.706 -2.685", "H 1.072 0.819 -4.157", "H -3.446 -0.936 -1.889", "H -1.628 -2.527 -2.168", "H -2.300 -1.833 0.065", "H -1.856 1.169 2.771", "H 0.168 -1.701 3.147", "H -1.070 1.121 0.854", "H -1.429 -0.247 2.263", "H 1.737 2.483 1.785", "H 2.393 1.471 0.788", "H 0.298 -1.393 0.788", "H -0.950 -2.531 2.482"], "intermediate 3": ["O 0.540 -0.460 -1.278", "Ge -1.467 0.587 -0.561", "O -0.721 0.183 1.129", "Si -0.652 2.678 -1.405", "Si -2.586 -1.323 -1.478", "F 2.663 0.276 -0.062", "Cl -3.397 1.518 0.398", "O 2.651 -2.043 1.110", "O -0.003 -2.218 1.465", "O 1.351 1.480 1.735", "H 0.683 -0.382 -2.233", "H 0.994 -2.208 1.390", "H -0.431 3.561 -0.235", "H 0.601 2.497 -2.172", "H -1.724 3.223 -2.271", "H -1.699 -2.077 -2.392", "H -3.773 -0.811 -2.202", "H -3.002 -2.163 -0.330", "H 1.389 -0.137 -0.842", "H 0.101 0.770 1.403", "H 3.156 -1.979 1.935", "H 2.727 -1.145 0.681", "H 1.954 1.091 1.024", "H -0.199 -2.533 2.361", "H -0.444 -0.812 1.275", "H 1.289 2.430 1.552"]}, "run_times": ["search by a learned potential (OrbMol-v2) plus a model of solvation (26 atoms): 972 s on 32 vCPUs (Intel Xeon).", "convergence of saddles, with the descents to their ends, by B3LYP-D4 in C-PCM water, in PySCF, 9 runs (26 atoms): 109 to 1,171 s each on 8 vCPUs (AMD EPYC, Intel Xeon).", "relaxation of the lowest candidates by B3LYP-D4 in C-PCM water, in PySCF, 8 runs (26 atoms): 99 to 544 s each on 8 vCPUs (AMD EPYC).", "vibrations by B3LYP-D4 in C-PCM water, in PySCF, 9 runs (13 to 26 atoms): 110 to 1,394 s each on 16 vCPUs (AMD EPYC, Intel Xeon).", "def2-TZVPD single points in PySCF, in four functionals in SMD water, and in ωB97M-V also in C-PCM and a vacuum, 18 runs (2 to 26 atoms): 11 to 1,029 s each on 4 vCPUs (AMD EPYC).", "search by a learned potential (OrbMol-v2) plus a model of solvation, 4 runs (13 atoms): 35 to 255 s each on 16 vCPUs (AMD EPYC, Intel Xeon).", "relaxation of the lowest candidates by B3LYP-D4 in C-PCM water, in PySCF, 10 runs (2 to 13 atoms): 12 to 258 s each on 4 vCPUs (AMD EPYC, Intel Xeon).", "vibrations by B3LYP-D4 in C-PCM water, in PySCF, 5 runs (2 to 13 atoms): 7 to 188 s each on 4 vCPUs (AMD EPYC).", "search by a learned potential (OrbMol-v2) plus a model of solvation, 3 runs (2 to 10 atoms): 11 to 65 s each on 4 vCPUs (AMD EPYC)."]}